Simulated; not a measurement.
{"formula": "Rb2TiI4Br2", "space_group": "C2/m", "property": "orbital make-up of the electronic states", "method": {"name": "r²SCAN+rVV10, with Löwdin's projections of the states", "program": "our DFT code", "known_error": "In our tests on 61 crystals, our DFT code and VASP agreed within 0.05 eV on a centre and 1 point on a share nine times in ten, but another choice of orbitals often changes a share by 10 to 60% of itself, and typically moves a centre by 0.1 eV, or by 0.3 for an early metal's d and 0.7 for a metal's p."}, "notes": ["Our DFT code projects the states on free atoms' orbitals, made orthogonal by Löwdin's method, and our own script averages over energy, so counts and shares are approximate.", "A shell's centre is the mean energy of the middle 80% of its filled states, over all its element's atoms, and its marks are the means around their 10% and 90% points. Its count includes its share of the bonds, so a formally empty shell has one too.", "Energies are from the valence-band top, and states are counted down to −17 eV. A shell may have gaps between its marks, so its centre is a mean and needn't be a level. Weight in a distant band can pull a mark far out, and the centre too.", "The shares of the highest filled and the lowest empty state are means over any states that are degenerate with them. Those within 0.3 eV can differ, since a flatter band nearby can outweigh that state.", "The rest of the states lies in shells that aren't named, such as most elements' outer s, or in no orbital, as between the atoms. Most metals' empty p shells aren't projected on, so their neighbours' counts and shares take in part of that weight.", "These states are calculated without spin–orbit coupling, which would split Br 4p, I 5p and Rb 4p.", "The remaining notes are on the crystal's structure and ground state.", "The gap of a halide in r²SCAN+rVV10 is typically 25 to 35% too narrow, by our tests.", "With spin–orbit coupling a gap in r²SCAN+rVV10 is usually too narrow, so it needn't be nearer the real one than the gap without."], "values": {"filled_shells": {"Rb 4p": {"electrons_per_atom": 6.0, "centre_eV": -10.18, "lower_mark_eV": -10.2, "upper_mark_eV": -10.1}, "Ti 3d": {"electrons_per_atom": 2.6, "centre_eV": -2.48, "lower_mark_eV": null, "upper_mark_eV": -1.3}, "I 5p": {"electrons_per_atom": 5.4, "centre_eV": -1.46, "lower_mark_eV": -3.0, "upper_mark_eV": -0.3}, "Br 4p": {"electrons_per_atom": 5.4, "centre_eV": -2.25, "lower_mark_eV": -3.5, "upper_mark_eV": -0.6}}, "shares_within_0.3_eV_of_the_valence_band_top_percent": {"I 5p": 89, "Br 4p": 9, "Ti 3d": 1, "the rest": 1}, "shares_within_0.3_eV_of_the_conduction_band_bottom_percent": {"Ti 3d": 82, "I 5p": 10, "Br 4p": 6, "the rest": 2}, "shares_of_the_highest_filled_state_percent": {"I 5p": 90, "Br 4p": 8, "Ti 3d": 1, "the rest": 1}, "shares_of_the_lowest_empty_state_percent": {"Ti 3d": 87, "I 5p": 8, "the rest": 5}}, "structure": {"cell": {"a": 12.873, "b": 7.915, "c": 6.491, "beta": 96.91}, "sites": [["Rb", "4i", 0.3451, 0, 0.7136], ["Ti", "2a", 0, 0, 0], ["I", "8j", 0.1008, 0.248, 0.7954], ["Br", "4i", 0.1465, 0, 0.2832]], "relaxed_in": "r²SCAN+rVV10", "starting_structure": "a calculated one from the Alexandria database"}, "ground_state": {"method": "r²SCAN+rVV10", "program": "our DFT code", "energy_above_hull_meV_per_atom": 22, "magnetic_order": "none"}, "notes_on_the_results": {"notes": ["Part of Ti 3d lies far down, among the s bands, which pull its lower mark down to −5.4 eV, so that isn't given as a value.", "The highest energy at which Rb 4p holds most of the states is −10.10 eV, and the next band begins 5.90 eV above that."]}, "run_times": {"this_property": ["Our DFT code, r²SCAN+rVV10 single point with density of states (9 atoms, 4×4×4 k-mesh, 9×9×9 k-mesh for the density of states): 39 s on 16 vCPUs (Intel Xeon)."]}}